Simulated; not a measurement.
{"material": "amorphous P₀.₈Hf₀.₂O₁.₇₅N₀.₄₄ on GaN", "family": "amorphous insulators on GaN and silicon carbide", "design": {"channel": "GaN", "host": "P", "guest": "Hf", "share": 0.2, "nitrogen": 0.2}, "what": "one periodic stack of amorphous P₀.₈Hf₀.₂O₁.₇₅N₀.₄₄ and GaN(0001), with two interfaces", "formula": "Ga120Hf7H18N137O70P29", "method": "Quenched from the melt with the learned potential PET-MAD, and partly relaxed in r²SCAN with the channel's inner planes held. The barriers use this stack's line-up, HSE06 edges for the channel, and dielectric-dependent PBE0 edges for the vibrating glass. The channel is two mirrored halves, whose backs are capped with hydrogen and face each other across a gap.", "check_against_measurements": {"summary": "Barriers for holes were compared with 18 photoemission values from three groups, mostly of simple oxides on GaN. A change of insulator within one group's values was 0.63 eV off, against 1.03 eV for predicting no change, but among the metal oxides alone it was hardly better than predicting no change. Barriers for electrons failed the same check (1.6 eV off, no better than no change), and oxynitrides, the interface's own dipole and the other properties are unchecked.", "properties": {"barrier for holes": {"bar": "missed, with an error in a change of 0.63 eV, where 0.5 was allowed and predicting no change gives 1.03", "least_change_taken_as_resolved": "0.65 eV"}}, "failed": {"barrier for electrons": "an error in a change of 1.63 eV, against a bar of 0.50 and 1.60 for predicting no change"}}, "known_limit": "Against 12 measured cases on GaN and SiC, ten of this method's conduction edges were within about 0.8 eV, as often high as low. MgO's was about 3 eV too low, and that of an oxide of Al and Ti 1.5 eV too high. So a change in the barrier for electrons between insulators was no better than predicting none.", "caveats": ["By our own rule, a cell is partly crystallised if its cations' strongest Bragg peak is over half a perfect crystal's. Glassy ones have 0.15 to 0.4 of it, and some lie between.", "The hybrid's gaps of these glasses can miss those of real films by about 2 eV either way. Silica's is 9.9 eV against a measured 8.9 (Afanas'ev and Stesmans, 2000), and MgO's barriers on GaN are 2.3 eV for holes and 0.1 for electrons, against a measured 1.2 and 2.8 (Supardan and colleagues, 2019)."], "quench_ps": 13.8, "partly_crystallised": false, "strongest_bragg_peak_of_the_cations": 0.193, "barriers_ev": {"electrons": null, "holes": null}, "r2scan_gap_at_one_k_point_ev": 0.063, "largest_force_left_ev_angstrom": 0.121, "structure_from_learned_potential": {"lattice_angstrom": [[9.567, 5.524, 0.0], [-9.567, 5.524, 0.0], [0.0, 0.0, 49.51]], "sites_fractional": [["Ga", 0.9986, 0.5094, 0.5656], ["Ga", 0.174, 0.8427, 0.5685], ["Ga", 0.0027, 0.0062, 0.566], ["Ga", 0.1649, 0.3479, 0.567], ["Ga", 0.3438, 0.6847, 0.5701], ["Ga", 0.3417, 0.1732, 0.5655], ["Ga", 0.5013, 0.5017, 0.567], ["Ga", 0.6717, 0.8384, 0.5651], ["Ga", 0.5024, 0.9992, 0.5649], ["Ga", 0.6677, 0.3384, 0.5634], ["Ga", 0.8347, 0.672, 0.5636], ["Ga", 0.8367, 0.1757, 0.5643], ["N", 0.1702, 0.6735, 0.5559], ["N", 0.3356, 0.0045, 0.5533], ["N", 0.1718, 0.1783, 0.5564], ["N", 0.3369, 0.5111, 0.5566], ["N", 0.5065, 0.8353, 0.5521], ["N", 0.5033, 0.3399, 0.5522], ["N", 0.6656, 0.667, 0.5533], ["N", 0.8378, 0.0089, 0.5533], ["N", 0.6666, 0.1707, 0.5538], ["N", 0.8333, 0.5036, 0.5521], ["N", 0.0062, 0.8396, 0.5544], ["N", 0.0013, 0.3434, 0.5521], ["Ga", 0.1682, 0.6681, 0.515], ["Ga", 0.3332, 1.0, 0.514], ["Ga", 0.1675, 0.1686, 0.5147], ["Ga", 0.3343, 0.5026, 0.5152], ["Ga", 0.5003, 0.8326, 0.5135], ["Ga", 0.5002, 0.3344, 0.5132], ["Ga", 0.6656, 0.6661, 0.5138], ["Ga", 0.8335, 0.0007, 0.5137], ["Ga", 0.6661, 0.1664, 0.5136], ["Ga", 0.8338, 0.5001, 0.5129], ["Ga", 0.0021, 0.8344, 0.5142], ["Ga", 0.0005, 0.3348, 0.5133], ["N", 0.0, 0.5, 0.5013], ["N", 0.1667, 0.8333, 0.5013], ["N", 0.0, 0.0, 0.5013], ["N", 0.1667, 0.3333, 0.5013], ["N", 0.3333, 0.6667, 0.5013], ["N", 0.3333, 0.1667, 0.5013], ["N", 0.5, 0.5, 0.5013], ["N", 0.6667, 0.8333, 0.5013], ["N", 0.5, 0.0, 0.5013], ["N", 0.6667, 0.3333, 0.5013], ["N", 0.8333, 0.6667, 0.5013], ["N", 0.8333, 0.1667, 0.5013], ["Ga", 0.0, 0.5, 0.4618], ["Ga", 0.1667, 0.8333, 0.4618], ["Ga", 0.0, 0.0, 0.4618], ["Ga", 0.1667, 0.3333, 0.4618], ["Ga", 0.3333, 0.6667, 0.4618], ["Ga", 0.3333, 0.1667, 0.4618], ["Ga", 0.5, 0.5, 0.4618], ["Ga", 0.6667, 0.8333, 0.4618], ["Ga", 0.5, 0.0, 0.4618], ["Ga", 0.6667, 0.3333, 0.4618], ["Ga", 0.8333, 0.6667, 0.4618], ["Ga", 0.8333, 0.1667, 0.4618], ["N", 0.1667, 0.6667, 0.4489], ["N", 0.3333, 1.0, 0.4489], ["N", 0.1667, 0.1667, 0.4489], ["N", 0.3333, 0.5, 0.4489], ["N", 0.5, 0.8333, 0.4489], ["N", 0.5, 0.3333, 0.4489], ["N", 0.6667, 0.6667, 0.4489], ["N", 0.8333, 1.0, 0.4489], ["N", 0.6667, 0.1667, 0.4489], ["N", 0.8333, 0.5, 0.4489], ["N", 0.0, 0.8333, 0.4489], ["N", 1.0, 0.3333, 0.4489], ["Ga", 0.1667, 0.6667, 0.4093], ["Ga", 0.3333, 1.0, 0.4093], ["Ga", 0.1667, 0.1667, 0.4093], ["Ga", 0.3333, 0.5, 0.4093], ["Ga", 0.5, 0.8333, 0.4093], ["Ga", 0.5, 0.3333, 0.4093], ["Ga", 0.6667, 0.6667, 0.4093], ["Ga", 0.8333, 1.0, 0.4093], ["Ga", 0.6667, 0.1667, 0.4093], ["Ga", 0.8333, 0.5, 0.4093], ["Ga", 0.0, 0.8333, 0.4093], ["Ga", 1.0, 0.3333, 0.4093], ["N", 0.0, 0.5, 0.3964], ["N", 0.1667, 0.8333, 0.3964], ["N", 0.0, 0.0, 0.3964], ["N", 0.1667, 0.3333, 0.3964], ["N", 0.3333, 0.6667, 0.3964], ["N", 0.3333, 0.1667, 0.3964], ["N", 0.5, 0.5, 0.3964], ["N", 0.6667, 0.8333, 0.3964], ["N", 0.5, 0.0, 0.3964], ["N", 0.6667, 0.3333, 0.3964], ["N", 0.8333, 0.6667, 0.3964], ["N", 0.8333, 0.1667, 0.3964], ["Ga", 0.0, 0.5, 0.3569], ["Ga", 0.1667, 0.8333, 0.3569], ["Ga", 0.0, 0.0, 0.3569], ["Ga", 0.1667, 0.3333, 0.3569], ["Ga", 0.3333, 0.6667, 0.3569], ["Ga", 0.3333, 0.1667, 0.3569], ["Ga", 0.5, 0.5, 0.3569], ["Ga", 0.6667, 0.8333, 0.3569], ["Ga", 0.5, 0.0, 0.3569], ["Ga", 0.6667, 0.3333, 0.3569], ["Ga", 0.8333, 0.6667, 0.3569], ["Ga", 0.8333, 0.1667, 0.3569], ["N", 0.1667, 0.6667, 0.3439], ["N", 0.3333, 1.0, 0.3439], ["N", 0.1667, 0.1667, 0.3439], ["N", 0.3333, 0.5, 0.3439], ["N", 0.5, 0.8333, 0.3439], ["N", 0.5, 0.3333, 0.3439], ["N", 0.6667, 0.6667, 0.3439], ["N", 0.8333, 1.0, 0.3439], ["N", 0.6667, 0.1667, 0.3439], ["N", 0.8333, 0.5, 0.3439], ["N", 0.0, 0.8333, 0.3439], ["N", 1.0, 0.3333, 0.3439], ["H", 0.3333, 1.0, 0.3233], ["H", 0.1667, 0.1667, 0.3233], ["H", 0.3333, 0.5, 0.3233], ["H", 0.5, 0.8333, 0.3233], ["H", 0.6667, 0.6667, 0.3233], ["H", 0.6667, 0.1667, 0.3233], ["H", 0.8333, 0.5, 0.3233], ["H", 0.0, 0.8333, 0.3233], ["H", 1.0, 0.3333, 0.3233], ["Ga", 0.9938, 0.4986, 0.9969], ["Ga", 0.1827, 0.8301, 0.0003], ["Ga", 0.0068, 0.9997, 0.0011], ["Ga", 0.1672, 0.3288, 0.998], ["Ga", 0.3341, 0.6809, 0.9995], ["Ga", 0.3401, 0.1641, 0.0006], ["Ga", 0.5048, 0.5026, 0.0005], ["Ga", 0.6745, 0.8321, 0.9991], ["Ga", 0.5097, 0.0069, 0.0034], ["Ga", 0.6692, 0.3334, 0.9995], ["Ga", 0.8362, 0.6649, 0.0037], ["Ga", 0.8256, 0.1513, 0.9982], ["N", 0.1608, 0.656, 0.0137], ["N", 0.3355, 0.9988, 0.0151], ["N", 0.1724, 0.169, 0.0138], ["N", 0.3326, 0.5046, 0.0098], ["N", 0.5074, 0.8349, 0.0127], ["N", 0.5022, 0.3341, 0.013], ["N", 0.6691, 0.667, 0.015], ["N", 0.8394, 0.9956, 0.0137], ["N", 0.6755, 0.1726, 0.0143], ["N", 0.8342, 0.4976, 0.0143], ["N", 0.0114, 0.8328, 0.0118], ["N", 0.9965, 0.3278, 0.009], ["Ga", 0.165, 0.6646, 0.0525], ["Ga", 0.3327, 1.0, 0.0533], ["Ga", 0.1677, 0.1675, 0.0524], ["Ga", 0.3327, 0.5004, 0.0512], ["Ga", 0.5013, 0.8329, 0.0523], ["Ga", 0.5007, 0.3334, 0.0521], ["Ga", 0.6666, 0.6672, 0.0532], ["Ga", 0.8338, 0.9996, 0.0524], ["Ga", 0.6688, 0.1686, 0.0528], ["Ga", 0.8336, 0.4987, 0.0527], ["Ga", 0.0024, 0.834, 0.0522], ["Ga", 0.9989, 0.3325, 0.0505], ["N", 0.0, 0.5, 0.0654], ["N", 0.1667, 0.8333, 0.0654], ["N", 0.0, 0.0, 0.0654], ["N", 0.1667, 0.3333, 0.0654], ["N", 0.3333, 0.6667, 0.0654], ["N", 0.3333, 0.1667, 0.0654], ["N", 0.5, 0.5, 0.0654], ["N", 0.6667, 0.8333, 0.0654], ["N", 0.5, 0.0, 0.0654], ["N", 0.6667, 0.3333, 0.0654], ["N", 0.8333, 0.6667, 0.0654], ["N", 0.8333, 0.1667, 0.0654], ["Ga", 0.0, 0.5, 0.1049], ["Ga", 0.1667, 0.8333, 0.1049], ["Ga", 0.0, 0.0, 0.1049], ["Ga", 0.1667, 0.3333, 0.1049], ["Ga", 0.3333, 0.6667, 0.1049], ["Ga", 0.3333, 0.1667, 0.1049], ["Ga", 0.5, 0.5, 0.1049], ["Ga", 0.6667, 0.8333, 0.1049], ["Ga", 0.5, 0.0, 0.1049], ["Ga", 0.6667, 0.3333, 0.1049], ["Ga", 0.8333, 0.6667, 0.1049], ["Ga", 0.8333, 0.1667, 0.1049], ["N", 0.1667, 0.6667, 0.1178], ["N", 0.3333, 1.0, 0.1178], ["N", 0.1667, 0.1667, 0.1178], ["N", 0.3333, 0.5, 0.1178], ["N", 0.5, 0.8333, 0.1178], ["N", 0.5, 0.3333, 0.1178], ["N", 0.6667, 0.6667, 0.1178], ["N", 0.8333, 1.0, 0.1178], ["N", 0.6667, 0.1667, 0.1178], ["N", 0.8333, 0.5, 0.1178], ["N", 0.0, 0.8333, 0.1178], ["N", 1.0, 0.3333, 0.1178], ["Ga", 0.1667, 0.6667, 0.1574], ["Ga", 0.3333, 1.0, 0.1574], ["Ga", 0.1667, 0.1667, 0.1574], ["Ga", 0.3333, 0.5, 0.1574], ["Ga", 0.5, 0.8333, 0.1574], ["Ga", 0.5, 0.3333, 0.1574], ["Ga", 0.6667, 0.6667, 0.1574], ["Ga", 0.8333, 1.0, 0.1574], ["Ga", 0.6667, 0.1667, 0.1574], ["Ga", 0.8333, 0.5, 0.1574], ["Ga", 0.0, 0.8333, 0.1574], ["Ga", 1.0, 0.3333, 0.1574], ["N", 0.0, 0.5, 0.1703], ["N", 0.1667, 0.8333, 0.1703], ["N", 0.0, 0.0, 0.1703], ["N", 0.1667, 0.3333, 0.1703], ["N", 0.3333, 0.6667, 0.1703], ["N", 0.3333, 0.1667, 0.1703], ["N", 0.5, 0.5, 0.1703], ["N", 0.6667, 0.8333, 0.1703], ["N", 0.5, 0.0, 0.1703], ["N", 0.6667, 0.3333, 0.1703], ["N", 0.8333, 0.6667, 0.1703], ["N", 0.8333, 0.1667, 0.1703], ["Ga", 0.0, 0.5, 0.2098], ["Ga", 0.1667, 0.8333, 0.2098], ["Ga", 0.0, 0.0, 0.2098], ["Ga", 0.1667, 0.3333, 0.2098], ["Ga", 0.3333, 0.6667, 0.2098], ["Ga", 0.3333, 0.1667, 0.2098], ["Ga", 0.5, 0.5, 0.2098], ["Ga", 0.6667, 0.8333, 0.2098], ["Ga", 0.5, 0.0, 0.2098], ["Ga", 0.6667, 0.3333, 0.2098], ["Ga", 0.8333, 0.6667, 0.2098], ["Ga", 0.8333, 0.1667, 0.2098], ["N", 0.1667, 0.6667, 0.2228], ["N", 0.3333, 1.0, 0.2228], ["N", 0.1667, 0.1667, 0.2228], ["N", 0.3333, 0.5, 0.2228], ["N", 0.5, 0.8333, 0.2228], ["N", 0.5, 0.3333, 0.2228], ["N", 0.6667, 0.6667, 0.2228], ["N", 0.8333, 1.0, 0.2228], ["N", 0.6667, 0.1667, 0.2228], ["N", 0.8333, 0.5, 0.2228], ["N", 0.0, 0.8333, 0.2228], ["N", 1.0, 0.3333, 0.2228], ["H", 0.3333, 1.0, 0.2434], ["H", 0.1667, 0.1667, 0.2434], ["H", 0.3333, 0.5, 0.2434], ["H", 0.5, 0.8333, 0.2434], ["H", 0.6667, 0.6667, 0.2434], ["H", 0.6667, 0.1667, 0.2434], ["H", 0.8333, 0.5, 0.2434], ["H", 0.0, 0.8333, 0.2434], ["H", 1.0, 0.3333, 0.2434], ["N", 0.3962, 0.7711, 0.6063], ["O", 0.3859, 0.9352, 0.6473], ["O", 0.5966, 0.4629, 0.8198], ["O", 0.0088, 0.1365, 0.6669], ["O", 0.4894, 0.0537, 0.9694], ["O", 0.6932, 0.2056, 0.7686], ["P", 0.7507, 0.2282, 0.6921], ["O", 0.7043, 0.6136, 0.9248], ["O", 0.1523, 0.2465, 0.7433], ["O", 0.9728, 0.532, 0.9617], ["Hf", 0.288, 0.8184, 0.7436], ["O", 0.9721, 0.7553, 0.8327], ["P", 0.5449, 0.1915, 0.851], ["O", 0.2688, 0.9906, 0.826], ["O", 0.3269, 0.8064, 0.8329], ["P", 0.9945, 0.0456, 0.6922], ["P", 0.8778, 0.1435, 0.6536], ["O", 0.8519, 0.8246, 0.6401], ["Hf", 0.8083, 0.4919, 0.9396], ["P", 0.9973, 0.1389, 0.7453], ["P", 0.2424, 0.6837, 0.8108], ["O", 0.8592, 0.233, 0.6007], ["O", 0.6522, 0.3908, 0.7315], ["O", 0.3929, 0.4356, 0.6857], ["O", 0.9335, 0.4153, 0.7539], ["N", 0.4274, 0.9574, 0.7153], ["O", 0.2207, 0.8737, 0.6066], ["N", 0.1751, 0.6966, 0.7075], ["O", 0.8746, 0.3833, 0.688], ["P", 0.5007, 0.3295, 0.6166], ["O", 0.1936, 0.1229, 0.9231], ["O", 0.6827, 0.3519, 0.9634], ["N", 0.9707, 0.3243, 0.6465], ["O", 0.1973, 0.8503, 0.8711], ["O", 0.7508, 0.2006, 0.7236], ["N", 0.0702, 0.5967, 0.6609], ["P", 0.6774, 0.6579, 0.9519], ["O", 0.9632, 0.9774, 0.8224], ["P", 0.4078, 0.9246, 0.9503], ["P", 0.3441, 0.1188, 0.9321], ["N", 0.3059, 0.1567, 0.9637], ["O", 0.9398, 0.1078, 0.715], ["N", 0.5088, 0.8707, 0.941], ["Hf", 0.3795, 0.0275, 0.6836], ["O", 0.4138, 0.1921, 0.6009], ["P", 0.0268, 0.4476, 0.6722], ["O", 0.4476, 0.4347, 0.7407], ["N", 0.689, 0.8051, 0.9609], ["N", 0.1376, 0.4451, 0.6936], ["P", 0.9395, 0.5991, 0.8301], ["P", 0.7085, 0.5738, 0.8018], ["O", 0.9902, 0.8268, 0.7851], ["P", 0.246, 0.5981, 0.7062], ["O", 0.291, 0.584, 0.812], ["P", 0.9782, 0.3639, 0.6135], ["O", 0.479, 0.2851, 0.8574], ["O", 0.9418, 0.3351, 0.8714], ["P", 0.8436, 0.3856, 0.8739], ["O", 0.3907, 0.1783, 0.7135], ["Hf", 0.5416, 0.1537, 0.7371], ["O", 0.605, 0.2076, 0.6887], ["N", 0.948, 0.4924, 0.6072], ["P", 0.0863, 0.714, 0.6826], ["P", 0.3562, 0.8853, 0.618], ["O", 0.4948, 0.2773, 0.7679], ["P", 0.9137, 0.8356, 0.8135], ["P", 0.5653, 0.4153, 0.7516], ["P", 0.2959, 0.9149, 0.8492], ["O", 0.7923, 0.5364, 0.6456], ["P", 0.4334, 0.3787, 0.8359], ["N", 0.7528, 0.7267, 0.8089], ["O", 0.7153, 0.825, 0.6007], ["O", 0.4935, 0.3095, 0.646], ["O", 0.6727, 0.3768, 0.6055], ["O", 0.1233, 0.4015, 0.6026], ["O", 0.0285, 0.0236, 0.9639], ["N", 0.8151, 0.0334, 0.6315], ["N", 0.8634, 0.5119, 0.8547], ["O", 0.8371, 0.6433, 0.6005], ["O", 0.7309, 0.0473, 0.9679], ["Hf", 0.3015, 0.292, 0.7142], ["O", 0.568, 0.6349, 0.6549], ["O", 0.6817, 0.2484, 0.8665], ["O", 0.2431, 0.7533, 0.784], ["O", 0.8054, 0.6543, 0.9671], ["O", 0.6227, 0.6453, 0.7009], ["O", 0.9807, 0.9883, 0.7518], ["O", 0.6576, 0.5408, 0.7713], ["O", 0.1284, 0.8698, 0.7438], ["O", 0.172, 0.8717, 0.6764], ["O", 0.4871, 0.45, 0.6043], ["O", 0.7622, 0.9788, 0.9194], ["O", 0.555, 0.1812, 0.8206], ["O", 0.9377, 0.6822, 0.6902], ["P", 0.163, 0.1496, 0.9529], ["O", 0.1971, 0.0678, 0.7772], ["P", 0.8185, 0.5182, 0.6163], ["N", 0.5002, 0.9501, 0.6014], ["O", 0.448, 0.0366, 0.8615], ["O", 0.89, 0.8942, 0.6905], ["O", 0.5391, 0.5394, 0.9642], ["N", 0.7702, 0.1194, 0.6761], ["P", 0.8415, 0.919, 0.6183], ["Hf", 0.3813, 0.1205, 0.7961], ["Hf", 0.7799, 0.6956, 0.6707], ["O", 0.1604, 0.2843, 0.9605], ["O", 0.297, 0.8, 0.9717], ["O", 0.4663, 0.2305, 0.9185], ["O", 0.1454, 0.0942, 0.6987], ["N", 0.8996, 0.1651, 0.7629], ["N", 0.3128, 0.9606, 0.9319], ["P", 0.6764, 0.9348, 0.9438], ["O", 0.3949, 0.6586, 0.6882], ["O", 0.3021, 0.6261, 0.7352], ["O", 0.817, 0.4214, 0.9028], ["O", 0.3509, 0.2724, 0.8138], ["P", 0.0816, 0.94, 0.7642], ["P", 0.494, 0.5937, 0.682], ["P", 0.8378, 0.265, 0.7559], ["O", 0.4103, 0.012, 0.7655], ["O", 0.8371, 0.5449, 0.8038], ["O", 0.0785, 0.6086, 0.8214], ["O", 0.9829, 0.9871, 0.6031]]}, "structure_after_r2scan": {"lattice_angstrom": [[9.567, 5.524, 0.0], [-9.567, 5.524, 0.0], [0.0, 0.0, 49.51]], "sites_fractional": [["Ga", 0.997, 0.5038, 0.5668], ["Ga", 0.1716, 0.8389, 0.5685], ["Ga", 0.9991, 0.9987, 0.5669], ["Ga", 0.1623, 0.3423, 0.5678], ["Ga", 0.3406, 0.6808, 0.57], ["Ga", 0.3408, 0.1706, 0.5657], ["Ga", 0.5004, 0.4994, 0.5668], ["Ga", 0.6688, 0.8338, 0.5655], ["Ga", 0.5004, 0.9971, 0.5658], ["Ga", 0.6666, 0.3359, 0.5638], ["Ga", 0.8352, 0.6685, 0.5641], ["Ga", 0.8342, 0.1712, 0.5645], ["N", 0.1669, 0.6692, 0.5558], ["N", 0.3339, 0.002, 0.5533], ["N", 0.1687, 0.1728, 0.557], ["N", 0.3341, 0.5069, 0.5567], ["N", 0.5047, 0.8332, 0.5523], ["N", 0.5022, 0.3373, 0.552], ["N", 0.666, 0.6642, 0.5533], ["N", 0.8359, 0.0046, 0.5537], ["N", 0.6648, 0.1678, 0.5538], ["N", 0.8333, 0.5, 0.5522], ["N", 0.0051, 0.8355, 0.5538], ["N", 0.9999, 0.3396, 0.5525], ["Ga", 0.1671, 0.6672, 0.5152], ["Ga", 0.333, 0.9997, 0.5141], ["Ga", 0.1669, 0.1678, 0.515], ["Ga", 0.3335, 0.5019, 0.5154], ["Ga", 0.5002, 0.8326, 0.5138], ["Ga", 0.5002, 0.3342, 0.5132], ["Ga", 0.666, 0.6659, 0.5139], ["Ga", 0.8334, 0.0003, 0.514], ["Ga", 0.6657, 0.1661, 0.5138], ["Ga", 0.834, 0.4999, 0.5132], ["Ga", 0.0019, 0.8339, 0.5142], ["Ga", 0.0004, 0.3347, 0.5136], ["N", 0.0, 0.5, 0.5013], ["N", 0.1667, 0.8333, 0.5013], ["N", 0.0, 0.0, 0.5013], ["N", 0.1667, 0.3333, 0.5013], ["N", 0.3333, 0.6667, 0.5013], ["N", 0.3333, 0.1667, 0.5013], ["N", 0.5, 0.5, 0.5013], ["N", 0.6667, 0.8333, 0.5013], ["N", 0.5, 0.0, 0.5013], ["N", 0.6667, 0.3333, 0.5013], ["N", 0.8333, 0.6667, 0.5013], ["N", 0.8333, 0.1667, 0.5013], ["Ga", 0.0, 0.5, 0.4618], ["Ga", 0.1667, 0.8333, 0.4618], ["Ga", 0.0, 0.0, 0.4618], ["Ga", 0.1667, 0.3333, 0.4618], ["Ga", 0.3333, 0.6667, 0.4618], ["Ga", 0.3333, 0.1667, 0.4618], ["Ga", 0.5, 0.5, 0.4618], ["Ga", 0.6667, 0.8333, 0.4618], ["Ga", 0.5, 0.0, 0.4618], ["Ga", 0.6667, 0.3333, 0.4618], ["Ga", 0.8333, 0.6667, 0.4618], ["Ga", 0.8333, 0.1667, 0.4618], ["N", 0.1667, 0.6667, 0.4489], ["N", 0.3333, 1.0, 0.4489], ["N", 0.1667, 0.1667, 0.4489], ["N", 0.3333, 0.5, 0.4489], ["N", 0.5, 0.8333, 0.4489], ["N", 0.5, 0.3333, 0.4489], ["N", 0.6667, 0.6667, 0.4489], ["N", 0.8333, 1.0, 0.4489], ["N", 0.6667, 0.1667, 0.4489], ["N", 0.8333, 0.5, 0.4489], ["N", 0.0, 0.8333, 0.4489], ["N", 1.0, 0.3333, 0.4489], ["Ga", 0.1667, 0.6667, 0.4093], ["Ga", 0.3333, 1.0, 0.4093], ["Ga", 0.1667, 0.1667, 0.4093], ["Ga", 0.3333, 0.5, 0.4093], ["Ga", 0.5, 0.8333, 0.4093], ["Ga", 0.5, 0.3333, 0.4093], ["Ga", 0.6667, 0.6667, 0.4093], ["Ga", 0.8333, 1.0, 0.4093], ["Ga", 0.6667, 0.1667, 0.4093], ["Ga", 0.8333, 0.5, 0.4093], ["Ga", 0.0, 0.8333, 0.4093], ["Ga", 1.0, 0.3333, 0.4093], ["N", 0.0, 0.5, 0.3964], ["N", 0.1667, 0.8333, 0.3964], ["N", 0.0, 0.0, 0.3964], ["N", 0.1667, 0.3333, 0.3964], ["N", 0.3333, 0.6667, 0.3964], ["N", 0.3333, 0.1667, 0.3964], ["N", 0.5, 0.5, 0.3964], ["N", 0.6667, 0.8333, 0.3964], ["N", 0.5, 0.0, 0.3964], ["N", 0.6667, 0.3333, 0.3964], ["N", 0.8333, 0.6667, 0.3964], ["N", 0.8333, 0.1667, 0.3964], ["Ga", 0.0, 0.5, 0.3569], ["Ga", 0.1667, 0.8333, 0.3569], ["Ga", 0.0, 0.0, 0.3569], ["Ga", 0.1667, 0.3333, 0.3569], ["Ga", 0.3333, 0.6667, 0.3569], ["Ga", 0.3333, 0.1667, 0.3569], ["Ga", 0.5, 0.5, 0.3569], ["Ga", 0.6667, 0.8333, 0.3569], ["Ga", 0.5, 0.0, 0.3569], ["Ga", 0.6667, 0.3333, 0.3569], ["Ga", 0.8333, 0.6667, 0.3569], ["Ga", 0.8333, 0.1667, 0.3569], ["N", 0.1667, 0.6667, 0.3439], ["N", 0.3333, 1.0, 0.3439], ["N", 0.1667, 0.1667, 0.3439], ["N", 0.3333, 0.5, 0.3439], ["N", 0.5, 0.8333, 0.3439], ["N", 0.5, 0.3333, 0.3439], ["N", 0.6667, 0.6667, 0.3439], ["N", 0.8333, 1.0, 0.3439], ["N", 0.6667, 0.1667, 0.3439], ["N", 0.8333, 0.5, 0.3439], ["N", 0.0, 0.8333, 0.3439], ["N", 1.0, 0.3333, 0.3439], ["H", 0.3333, 1.0, 0.3233], ["H", 0.1667, 0.1667, 0.3233], ["H", 0.3333, 0.5, 0.3233], ["H", 0.5, 0.8333, 0.3233], ["H", 0.6667, 0.6667, 0.3233], ["H", 0.6667, 0.1667, 0.3233], ["H", 0.8333, 0.5, 0.3233], ["H", 0.0, 0.8333, 0.3233], ["H", 1.0, 0.3333, 0.3233], ["Ga", 0.9896, 0.4966, 0.9968], ["Ga", 0.1787, 0.8299, 0.0001], ["Ga", 0.0025, 0.9989, 0.0011], ["Ga", 0.1624, 0.3276, 0.9981], ["Ga", 0.3297, 0.6782, 0.9997], ["Ga", 0.3352, 0.1633, 0.0007], ["Ga", 0.5008, 0.5012, 0.0003], ["Ga", 0.6701, 0.8308, 0.9982], ["Ga", 0.5051, 0.0062, 0.0026], ["Ga", 0.6648, 0.3325, 0.0001], ["Ga", 0.8321, 0.6639, 0.0031], ["Ga", 0.8202, 0.1489, 0.998], ["N", 0.1575, 0.6558, 0.0134], ["N", 0.3324, 0.9981, 0.015], ["N", 0.1677, 0.1679, 0.0138], ["N", 0.329, 0.503, 0.0098], ["N", 0.5031, 0.834, 0.0121], ["N", 0.498, 0.3335, 0.0131], ["N", 0.6656, 0.6667, 0.0145], ["N", 0.8347, 0.9939, 0.0133], ["N", 0.6712, 0.1706, 0.014], ["N", 0.831, 0.4975, 0.0141], ["N", 0.0073, 0.8319, 0.0115], ["N", 0.9921, 0.326, 0.009], ["Ga", 0.1646, 0.6645, 0.0524], ["Ga", 0.3326, 1.0, 0.0533], ["Ga", 0.1671, 0.1673, 0.0525], ["Ga", 0.3322, 0.5001, 0.0512], ["Ga", 0.501, 0.8332, 0.0521], ["Ga", 0.5001, 0.3334, 0.0523], ["Ga", 0.6662, 0.6672, 0.0529], ["Ga", 0.8331, 0.9993, 0.0523], ["Ga", 0.6682, 0.1682, 0.0527], ["Ga", 0.8333, 0.499, 0.0526], ["Ga", 0.002, 0.8337, 0.052], ["Ga", 0.9982, 0.3322, 0.0505], ["N", 0.0, 0.5, 0.0654], ["N", 0.1667, 0.8333, 0.0654], ["N", 0.0, 0.0, 0.0654], ["N", 0.1667, 0.3333, 0.0654], ["N", 0.3333, 0.6667, 0.0654], ["N", 0.3333, 0.1667, 0.0654], ["N", 0.5, 0.5, 0.0654], ["N", 0.6667, 0.8333, 0.0654], ["N", 0.5, 0.0, 0.0654], ["N", 0.6667, 0.3333, 0.0654], ["N", 0.8333, 0.6667, 0.0654], ["N", 0.8333, 0.1667, 0.0654], ["Ga", 0.0, 0.5, 0.1049], ["Ga", 0.1667, 0.8333, 0.1049], ["Ga", 0.0, 0.0, 0.1049], ["Ga", 0.1667, 0.3333, 0.1049], ["Ga", 0.3333, 0.6667, 0.1049], ["Ga", 0.3333, 0.1667, 0.1049], ["Ga", 0.5, 0.5, 0.1049], ["Ga", 0.6667, 0.8333, 0.1049], ["Ga", 0.5, 0.0, 0.1049], ["Ga", 0.6667, 0.3333, 0.1049], ["Ga", 0.8333, 0.6667, 0.1049], ["Ga", 0.8333, 0.1667, 0.1049], ["N", 0.1667, 0.6667, 0.1178], ["N", 0.3333, 1.0, 0.1178], ["N", 0.1667, 0.1667, 0.1178], ["N", 0.3333, 0.5, 0.1178], ["N", 0.5, 0.8333, 0.1178], ["N", 0.5, 0.3333, 0.1178], ["N", 0.6667, 0.6667, 0.1178], ["N", 0.8333, 1.0, 0.1178], ["N", 0.6667, 0.1667, 0.1178], ["N", 0.8333, 0.5, 0.1178], ["N", 0.0, 0.8333, 0.1178], ["N", 1.0, 0.3333, 0.1178], ["Ga", 0.1667, 0.6667, 0.1574], ["Ga", 0.3333, 1.0, 0.1574], ["Ga", 0.1667, 0.1667, 0.1574], ["Ga", 0.3333, 0.5, 0.1574], ["Ga", 0.5, 0.8333, 0.1574], ["Ga", 0.5, 0.3333, 0.1574], ["Ga", 0.6667, 0.6667, 0.1574], ["Ga", 0.8333, 1.0, 0.1574], ["Ga", 0.6667, 0.1667, 0.1574], ["Ga", 0.8333, 0.5, 0.1574], ["Ga", 0.0, 0.8333, 0.1574], ["Ga", 1.0, 0.3333, 0.1574], ["N", 0.0, 0.5, 0.1703], ["N", 0.1667, 0.8333, 0.1703], ["N", 0.0, 0.0, 0.1703], ["N", 0.1667, 0.3333, 0.1703], ["N", 0.3333, 0.6667, 0.1703], ["N", 0.3333, 0.1667, 0.1703], ["N", 0.5, 0.5, 0.1703], ["N", 0.6667, 0.8333, 0.1703], ["N", 0.5, 0.0, 0.1703], ["N", 0.6667, 0.3333, 0.1703], ["N", 0.8333, 0.6667, 0.1703], ["N", 0.8333, 0.1667, 0.1703], ["Ga", 0.0, 0.5, 0.2098], ["Ga", 0.1667, 0.8333, 0.2098], ["Ga", 0.0, 0.0, 0.2098], ["Ga", 0.1667, 0.3333, 0.2098], ["Ga", 0.3333, 0.6667, 0.2098], ["Ga", 0.3333, 0.1667, 0.2098], ["Ga", 0.5, 0.5, 0.2098], ["Ga", 0.6667, 0.8333, 0.2098], ["Ga", 0.5, 0.0, 0.2098], ["Ga", 0.6667, 0.3333, 0.2098], ["Ga", 0.8333, 0.6667, 0.2098], ["Ga", 0.8333, 0.1667, 0.2098], ["N", 0.1667, 0.6667, 0.2228], ["N", 0.3333, 1.0, 0.2228], ["N", 0.1667, 0.1667, 0.2228], ["N", 0.3333, 0.5, 0.2228], ["N", 0.5, 0.8333, 0.2228], ["N", 0.5, 0.3333, 0.2228], ["N", 0.6667, 0.6667, 0.2228], ["N", 0.8333, 1.0, 0.2228], ["N", 0.6667, 0.1667, 0.2228], ["N", 0.8333, 0.5, 0.2228], ["N", 0.0, 0.8333, 0.2228], ["N", 1.0, 0.3333, 0.2228], ["H", 0.3333, 1.0, 0.2434], ["H", 0.1667, 0.1667, 0.2434], ["H", 0.3333, 0.5, 0.2434], ["H", 0.5, 0.8333, 0.2434], ["H", 0.6667, 0.6667, 0.2434], ["H", 0.6667, 0.1667, 0.2434], ["H", 0.8333, 0.5, 0.2434], ["H", 0.0, 0.8333, 0.2434], ["H", 1.0, 0.3333, 0.2434], ["N", 0.3883, 0.7643, 0.6059], ["O", 0.3674, 0.9162, 0.6482], ["O", 0.5888, 0.383, 0.8264], ["O", 0.0101, 0.1123, 0.667], ["O", 0.482, 0.0518, 0.9686], ["O", 0.6866, 0.1466, 0.7724], ["P", 0.7321, 0.1754, 0.6944], ["O", 0.6943, 0.6059, 0.924], ["O", 0.1505, 0.1958, 0.7472], ["O", 0.9612, 0.5206, 0.9613], ["Hf", 0.2728, 0.7627, 0.7491], ["O", 0.981, 0.6974, 0.835], ["P", 0.5468, 0.118, 0.8558], ["O", 0.2643, 0.9166, 0.8326], ["O", 0.3292, 0.736, 0.8358], ["P", 0.0056, 0.0242, 0.6922], ["P", 0.8767, 0.1174, 0.6546], ["O", 0.8273, 0.7959, 0.641], ["Hf", 0.7965, 0.4811, 0.94], ["P", 0.995, 0.0878, 0.7474], ["P", 0.238, 0.615, 0.8143], ["O", 0.8484, 0.2216, 0.6007], ["O", 0.6394, 0.3287, 0.739], ["O", 0.3943, 0.4047, 0.6921], ["O", 0.9231, 0.3556, 0.7547], ["N", 0.4146, 0.9075, 0.72], ["O", 0.2148, 0.8673, 0.6062], ["N", 0.1566, 0.6499, 0.7117], ["O", 0.8525, 0.335, 0.6903], ["P", 0.5034, 0.3311, 0.6166], ["O", 0.1853, 0.121, 0.9233], ["O", 0.6695, 0.3464, 0.9638], ["N", 0.9578, 0.2966, 0.6477], ["O", 0.2016, 0.7664, 0.8759], ["O", 0.7269, 0.1412, 0.7251], ["N", 0.0476, 0.5583, 0.6646], ["P", 0.6697, 0.6517, 0.9513], ["O", 0.95, 0.911, 0.8288], ["P", 0.3981, 0.923, 0.9499], ["P", 0.3363, 0.1202, 0.9325], ["N", 0.2958, 0.1527, 0.9639], ["O", 0.9493, 0.0757, 0.7163], ["N", 0.4969, 0.8667, 0.9398], ["Hf", 0.3673, 0.984, 0.6893], ["O", 0.4158, 0.1937, 0.6008], ["P", 0.0059, 0.409, 0.6754], ["O", 0.4495, 0.3886, 0.7472], ["N", 0.6797, 0.8001, 0.9595], ["N", 0.1196, 0.403, 0.6949], ["P", 0.9404, 0.5377, 0.8347], ["P", 0.7008, 0.5026, 0.8103], ["O", 0.9557, 0.7662, 0.7881], ["P", 0.2267, 0.5514, 0.7089], ["O", 0.2842, 0.5136, 0.8127], ["P", 0.9699, 0.3442, 0.6151], ["O", 0.4757, 0.2046, 0.8642], ["O", 0.9468, 0.294, 0.8817], ["P", 0.8408, 0.3343, 0.8807], ["O", 0.3858, 0.1322, 0.7187], ["Hf", 0.5247, 0.0934, 0.7442], ["O", 0.5879, 0.1518, 0.6876], ["N", 0.9482, 0.4789, 0.6083], ["P", 0.0686, 0.6727, 0.6875], ["P", 0.348, 0.8762, 0.6188], ["O", 0.4748, 0.2161, 0.7748], ["P", 0.9011, 0.7691, 0.8202], ["P", 0.5569, 0.3566, 0.7596], ["P", 0.2998, 0.8393, 0.8544], ["O", 0.7919, 0.5271, 0.6457], ["P", 0.4327, 0.3078, 0.8468], ["N", 0.7409, 0.6529, 0.8188], ["O", 0.7015, 0.8089, 0.6009], ["O", 0.5011, 0.3152, 0.6457], ["O", 0.6749, 0.3765, 0.6046], ["O", 0.1132, 0.3767, 0.6039], ["O", 0.018, 0.0205, 0.9636], ["N", 0.8266, 0.0258, 0.6295], ["N", 0.861, 0.453, 0.859], ["O", 0.8501, 0.6386, 0.6004], ["O", 0.7205, 0.04, 0.9677], ["Hf", 0.3089, 0.257, 0.72], ["O", 0.554, 0.5976, 0.6584], ["O", 0.6896, 0.1838, 0.8686], ["O", 0.2334, 0.6869, 0.7879], ["O", 0.7988, 0.6502, 0.9663], ["O", 0.6191, 0.629, 0.704], ["O", 0.9789, 0.9378, 0.7524], ["O", 0.6498, 0.4783, 0.7794], ["O", 0.1159, 0.8139, 0.7496], ["O", 0.1599, 0.8287, 0.6808], ["O", 0.49, 0.4505, 0.6036], ["O", 0.7458, 0.9777, 0.9184], ["O", 0.5427, 0.1092, 0.825], ["O", 0.9197, 0.6454, 0.6941], ["P", 0.1532, 0.1471, 0.9531], ["O", 0.1748, 0.0044, 0.7844], ["P", 0.8224, 0.5117, 0.6169], ["N", 0.4928, 0.9458, 0.6022], ["O", 0.4537, 0.9607, 0.8656], ["O", 0.9046, 0.8721, 0.6896], ["O", 0.532, 0.5346, 0.9638], ["N", 0.7695, 0.0793, 0.6776], ["P", 0.8304, 0.8942, 0.6188], ["Hf", 0.3608, 0.0584, 0.8041], ["Hf", 0.7728, 0.6731, 0.6733], ["O", 0.151, 0.2817, 0.9604], ["O", 0.2869, 0.8005, 0.9705], ["O", 0.456, 0.2346, 0.9187], ["O", 0.1585, 0.0757, 0.6972], ["N", 0.888, 0.1045, 0.7642], ["N", 0.3104, 0.9642, 0.9301], ["P", 0.6643, 0.9299, 0.9434], ["O", 0.3769, 0.6174, 0.6903], ["O", 0.2856, 0.5696, 0.7373], ["O", 0.7891, 0.3708, 0.9064], ["O", 0.3404, 0.207, 0.824], ["P", 0.0631, 0.8813, 0.7696], ["P", 0.4854, 0.5629, 0.686], ["P", 0.8286, 0.2068, 0.7589], ["O", 0.3924, 0.9528, 0.7713], ["O", 0.8344, 0.4819, 0.8086], ["O", 0.0761, 0.5412, 0.8252], ["O", 0.968, 0.9454, 0.6026]]}, "definitions": "The barrier for holes is the channel's valence edge less the insulator's, and that for electrons is the insulator's conduction edge less the channel's. By our own rule, the glass's valence edge passes over one filled level for every 20 anions, which in oxides usually puts it 0.2 to 0.7 eV under the highest, and with nitrogen can put it further. Its conduction edge passes over up to as many empty levels that are spread over fewer than ten atoms.", "notes_on_the_results": {"why_null": "Most of this design's stacks have no gap, so charge can cross their interfaces and pin the line-up. The mean barriers are left null, as are those of each stack with no gap."}, "run_times": ["r²SCAN and HSE06 on the channel's crystal (4 atoms): 11 s on 16 vCPUs (Intel Xeon).", "melt, quench and vibrations of the glass with PET-MAD, 6 runs (111 atoms): 1,717 to 2,786 s each on 4 vCPUs (AMD EPYC).", "r²SCAN relaxation of the glass in the DFT code, 4 runs (111 atoms): 376 to 580 s each on 16 vCPUs (AMD EPYC).", "levels of the glass in the DFT code, once with HSE06 and twice with dielectric-dependent PBE0, 4 runs (111 atoms): 298 to 375 s each on 16 vCPUs (AMD EPYC, Intel Xeon).", "r²SCAN relaxation of the glass in the DFT code, with no result, 2 runs: 558 to 807 s each on 16 vCPUs (AMD EPYC).", "melt and quench of the insulator on the channel with PET-MAD, 10 runs (291 atoms): 1,017 to 2,329 s each on 16 vCPUs (AMD EPYC).", "r²SCAN relaxation of the stack in the DFT code, 10 runs (381 atoms): 634 to 2,368 s each on 16 vCPUs (Intel Xeon)."]}